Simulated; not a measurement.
{"formula": "W3Te2Se4", "space_group": "P-6m2", "property": "second-order optical susceptibility", "method": {"name": "r²SCAN perturbation theory to third order, for the electrons at low frequency with the ions held, on the structure from r²SCAN+rVV10", "program": "The DFT code, with our own scripts for the figures over directions", "known_error": "In our tests on CdTe, ZnGeP₂, GaAs and ZnO, whose gaps in r²SCAN are under 1.5 eV, the largest entries were 1.2, 1.2, 1.35 and 3.2 times those measured with infrared light (ZnO's by Zu et al., arXiv:2304.14532), and a smaller entry was far rougher."}, "notes": ["The response has local fields but no excitons, and keeps r²SCAN's own gap, which is about 1.3 eV on its k-mesh, though a mesh can miss the band edges.", "d is half of χ⁽²⁾, in Voigt's notation with x along a and z along c. Symmetry, and Kleinman's at low frequency, gives the entries that aren't listed, and all change sign in the inverted crystal.", "A powder's d is Kurtz and Perry's root mean square over orientations, which ignores phase matching. The largest d is a size, without its sign.", "A direction in square brackets is a lattice vector's.", "The values leave out spin–orbit coupling.", "The remaining notes are on the crystal's structure and ground state.", "Without spin–orbit coupling, a narrow gap in r²SCAN+rVV10 of a compound of Sb, Te, Hg or Tl can be too wide as well as too narrow.", "With spin–orbit coupling a gap in r²SCAN+rVV10 is usually too narrow, so it needn't be nearer the real one than the gap without."], "caution": "The crystal's structure or ground state is in some doubt; see the notes after the results.", "structure": {"cell": {"a": 3.373, "c": 20.91}, "sites": [["W", "1a", 0, 0, 0], ["W", "2h", "1/3", "2/3", 0.3295], ["Te", "2h", "1/3", "2/3", 0.0893], ["Se", "2g", 0, 0, 0.251], ["Se", "2g", 0, 0, 0.4079]], "relaxed_in": "r²SCAN+rVV10", "starting_structure": "a calculated one from the Alexandria database"}, "values": {"powder_d_pm_per_V": 12.3, "largest_d_with_pump_and_harmonic_polarised_alike_pm_per_V": 17.8, "light_polarised_for_that_d": "along [1 −1 0]", "d_pm_per_V": {"d22": 17.8}, "refractive_indices_for_light_polarised": {"across c": 3.951, "along c": 2.45}, "miller_ratio_pm_per_V": 0.008}, "ground_state": {"method": "r²SCAN+rVV10", "program": "dft", "energy_above_hull_meV_per_atom": 50, "magnetic_order": "none"}, "notes_on_the_results": {"notes": ["Miller's ratio is the powder's d over the cube of the mean linear susceptibility. The run bounds its own numerical error at 0.05 pm/V in an entry of d.", "The remaining notes are on the crystal's structure and ground state.", "In a separate calculation of its elastic constants at 0 K, a strain lowered the structure's energy, so it came out mechanically unstable. These values are for it undistorted."]}, "run_times": {"this_property": ["r²SCAN DFPT Raman tensors and χ⁽²⁾ with their ground state (9 atoms, 98 k-points, 588-point k-mesh for the density and further k-points of its own for the field's response): 15 min on 16 vCPUs (Intel Xeon)."]}}